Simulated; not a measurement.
{"formula": "CuOsF6", "space_group": "P-1", "property": "relaxed structure and formation energy", "method": {"name": "r²SCAN+U (U = 3 eV on Cu)", "program": "our DFT code", "known_error": "On oxides, oxysalts and halides of mono- and divalent Cu in our tests, each left out of the fit of its elements' energies, it missed measured formation enthalpies by 0.02 eV per atom on average. Its competing phases and elements may have used any of our builds. Put on one zero, their energies agreed within 0.13 meV per atom in nine of ten, but about one magnetic run in fifty ended in another state."}, "notes": ["A learned potential took the relaxation's first steps, and DFT finished it. No distortion of lower symmetry was looked for, except any that an order of spins or orbitals brings, so the crystal may be unstable against one.", "The values with spin–orbit coupling rest on a further run, with no atom moved and the spins started along c. All the others leave it out. In our tests on six compounds, our DFT code and VASP differed by 0.01 eV per atom on average in the coupling's effect on the formation energy.", "The hull is built from a list of measured and predicted phases of these elements, in the same method. Most of those were relaxed by a learned potential and then loosely by DFT, which in a few left the potential's cell as it was.", "The energies of the metals with a U, and of O₂, F₂ and Cl₂, each have a shift that is fitted to measured formation enthalpies.", "A label such as F1 counts that element's sites, in the structure's order.", "The formation energy is relative to Cu's fitted energy, hcp Os and F₂'s fitted energy.", "Its gap is called direct or indirect in the zone of the magnetic cell, which is twice as large as the crystal's primitive cell and folds its bands.", "The magnetic orders were compared without spin–orbit coupling, which is strong on Os, and can change which is lowest.", "r²SCAN+U can choose the wrong magnetic order, or give one to a crystal that really has none.", "With a U, an order of the d orbitals can distort a crystal far more than it really does."], "caution": "Some of these results are doubtful; see the notes after them.", "structure": {"cell": {"a": 4.915, "b": 4.983, "c": 5.343, "alpha": 115.26, "beta": 90.26, "gamma": 118.19}, "sites": [["Cu", "1a", 0, 0, 0], ["Os", "1f", 0.5, 0, 0.5], ["F", "2i", 0.108, 0.8662, 0.2606], ["F", "2i", 0.2568, 0.8535, 0.7542], ["F", "2i", 0.4198, 0.5454, 0.2665]], "relaxed_in": "r²SCAN+U (U = 3 eV on Cu)", "before_relaxation": {"source": "a calculated one, made by putting other elements into a structure from the Materials Project or the Crystallography Open Database and relaxing it with the learned potential PET-OMat", "space_group": "R-3", "cell": {"a": 5.198, "c": 14.188}, "sites": [["Cu", "3a", 0, 0, 0], ["Os", "3b", 0, 0, 0.5], ["F", "18f", 0.0164, 0.3769, 0.2465]]}}, "values": {"formation_energy_eV_per_atom": -1.883, "energy_above_hull_meV_per_atom": 24, "band_gap_eV": 0.36, "gap_is_direct": true, "least_direct_gap_eV": 0.36, "density_g_per_cm3": 6.06, "volume_Å3_per_atom": 12.59, "magnetic_order": "antiferromagnetic", "kind_of_order_is_decided_in_this_method": false, "net_moment_μB_per_formula_unit": 0.0, "formation_energy_with_spin_orbit_eV_per_atom": -1.895, "band_gap_with_spin_orbit_eV": 0.42, "dimensions_of_bonding": 3, "is_polar": false, "nearest_neighbours_Å": {"Os–F": 1.89, "Cu–F": 1.95}, "neighbours": {"Cu": "6 F (2 at 1.95, 2 at 1.98 and 2 at 2.25 Å) [CuF₆ octahedron, uneven bonds]", "Os": "6 F (2 at 1.89 and 4 at 1.96 Å) [OsF₆ octahedron]", "F1": "1 Cu at 1.95 Å and 1 Os at 1.96 Å (Cu–F–Os 136°)", "F2": "1 Os at 1.96 Å and 1 Cu at 1.98 Å (Os–F–Cu 135°)", "F3": "1 Os at 1.89 Å and 1 Cu at 2.25 Å (Os–F–Cu 139°)"}, "shortest_distances_of_other_pairs_Å": {"Cu–Os": 3.62}, "lowest_mixture_of_other_formulas": [{"formula": "CuOs2F12", "space_group": "P-1", "share_of_atoms": 0.75, "formation_energy_eV_per_atom": -1.979, "structure_is_by_analogy": true}, {"formula": "CuF2", "space_group": "P2_1/c", "share_of_atoms": 0.225, "formation_energy_eV_per_atom": -1.878, "structure_is_from": "the Materials Project"}, {"formula": "Os", "share_of_atoms": 0.025}], "energy_above_that_mixture_meV_per_atom": 24}, "notes_on_the_results": {"notes": ["The crystal's relaxation began in space group R-3 with 8 atoms in the primitive cell, and didn't keep that symmetry.", "Through its 6 F, Cu shares corners with 6 Os. Through its 6 F, Os shares corners with 6 Cu.", "No other structure of this formula was found to lie lower.", "The magnetic order is undecided, since the lowest states are too close to rank with confidence.", "The gap depends on the order: in r²SCAN+U and on the same k-points, another state, with a net moment of 3.0 μB per formula unit, has no gap.", "Occupations of the d shells' natural orbitals, out of 1 for each spin, with U = 3 eV on Cu: Cu, majority 1.00 × 3, 0.99 × 2 and minority 1.00 × 2, 0.99 × 2, 0.36.", "The electrons with a U may settle in several states, and this is the lowest that a search found in this cell. The orbitals with a U have less symmetry than the starting structure, and the atoms were free to follow.", "The crystal has moments on Os, which has no U, and in our tests on such compounds the gap in r²SCAN+U was typically a third of HSE06's."]}, "run_times": {"relaxation_and_ground_state": ["The learned potential PET-MAD, first guess at the structure, which DFT may not use (8 atoms): 12 s on 4 vCPUs (Intel Xeon).", "Our DFT code, r²SCAN+U single point, 11 runs: from 7 s to 24 s (both of those: 8 atoms, 100 k-points, spin-polarised) on 4 vCPUs (Intel Xeon), summing to 3.2 min.", "Our DFT code, r²SCAN+U single point, 25 runs (spin-polarised): from 7 s (8 atoms, 294 k-points, light settings) to 61 s (32 atoms, 288 k-points) on 16 vCPUs, summing to 7.4 min.", "Our DFT code, r²SCAN+U search for the lowest filling of the orbitals, 3 runs (spin-polarised, light settings): from 13 s (8 atoms, 25 k-points) to 45 s (8 atoms, 3×3×3 k-mesh) on 4 vCPUs (Intel Xeon), summing to 75 s.", "Our DFT code, r²SCAN+U relaxation, 7 runs (spin-polarised): from 14 s (8 atoms, 180 k-points, 8 steps) to 2.0 min (8 atoms, 432 k-points, 21 steps) on 16 vCPUs, summing to 6.8 min.", "Our DFT code, r²SCAN+U single point with band energies, 3 runs (16 atoms, spin-polarised): from 9 s (64 k-points, bands at 12 k-points) to 45 s (576 k-points, bands at 294 k-points) on 16 vCPUs (AMD EPYC), summing to 84 s.", "Our DFT code, r²SCAN+U+SOC single point with band energies (16 atoms, 64 k-points, bands at 12 k-points): 27 s on 16 vCPUs (AMD EPYC).", "Together these used 4.6 vCPU-hours."]}}